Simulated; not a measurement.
{"formula": "KV2O4(SeO3)", "space_group": "Pnma", "property": "band gap and magnetic moments under pressure", "method": {"name": "r²SCAN+U (U = 1 eV on V), from cells of slightly less and more volume with the shape and atoms relaxed, at 0 K", "program": "dft", "known_error": "In our tests of r²SCAN on nine mostly stiff crystals without moments, the gap's dE/d ln V was on average 1.0 eV from the measured one and its dE/dP 7 meV per GPa, though a soft crystal's error per GPa can be many times that, and those tests say nothing of a magnet's slopes."}, "notes": ["The remaining notes are on the crystal's structure and ground state.", "r²SCAN+U can choose the wrong magnetic order, or give one to a crystal that really has none.", "A U can give moments to a compound with one d electron that really has none, as it does the metal SrVO₃, and VO₂, whose ions really pair."], "caution": "Some of these results are doubtful; see the notes after them.", "structure": {"cell": {"a": 18.069, "b": 5.431, "c": 6.981}, "sites": [["K", "4c", 0.0327, 0.25, 0.2457], ["V", "4c", 0.1169, 0.25, 0.7322], ["V", "4c", 0.3109, 0.25, 0.9487], ["Se", "4c", 0.351, 0.25, 0.4801], ["O", "4c", 0.0358, 0.25, 0.6353], ["O", "4c", 0.2218, 0.25, 0.8967], ["O", "4c", 0.3658, 0.25, 0.7281], ["O", "8d", 0.0918, 0.5119, 0.931], ["O", "8d", 0.1667, 0.0033, 0.5757]], "relaxed_in": "r²SCAN+U (U = 1 eV on V)", "starting_structure": "a calculated one from the Materials Project"}, "values": {"gap_slope_with_pressure_meV_per_GPa": null, "gap_slope_with_log_volume_eV": null, "least_direct_gap_slope_with_log_volume_eV": null, "log_moment_slope_with_log_volume": null, "hydrostatic_bulk_modulus_GPa": null}, "ground_state": {"method": "r²SCAN+U", "program": "dft", "energy_above_hull_meV_per_atom": 0, "band_gap_eV": 2.05, "magnetic_order": "antiferromagnetic"}, "notes_on_the_results": {"notes": ["Under pressure the cell has a strain that costs next to nothing, so no slope is given.", "Its elastic constants didn't settle whether the structure is mechanically stable, and these results are for it with its symmetry kept."]}, "run_times": {"this_property": ["r²SCAN+U relaxation in a fixed cell, 5 runs (88 atoms, 30 k-points, spin-polarised): from 4.2 min (6 steps) to 12 min (10 steps) on 16 vCPUs (Intel Xeon), summing to 34 min."]}}